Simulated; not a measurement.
{"formula": "CsPrCdTe3", "space_group": "Cmcm", "property": "electric field gradients and quadrupole couplings", "method": {"name": "r²SCAN+rVV10", "program": "our DFT code", "known_error": "In our tests on 74 crystals, 83 quadrupole couplings of various elements lay typically 10% from the measured ones, and within 25% four times in five, though small ones can be far off."}, "notes": ["The gradients are for atoms at rest. Vzz is the tensor's principal value of largest size. A coupling is the size of eQVzz/h, for the isotope's tabulated quadrupole moment Q (Stone, IAEA, INDC(NDS)-0833, 2021). A site's number counts its element's sites in the structure's order.", "Spin–orbit coupling is left out, which can move the gradients at and beside Te. In our tests it moved some heavy elements' by next to nothing, and Bi's in Bi₂Se₃ by over half.", "Any hyperfine field from the 4f moments of Pr is left out.", "The remaining notes are on the crystal's structure and ground state.", "Pr is calculated as trivalent, with its 4f electrons held in the core, so their moment and levels are left out. Its PAW file is pslibrary's, regenerated with an added f projector that was set by agreement with VASP.", "The gap in r²SCAN+rVV10 is typically 20 to 30% too narrow, by our tests.", "With spin–orbit coupling a gap in r²SCAN+rVV10 is usually too narrow, so it needn't be nearer the real one than the gap without.", "The ground state's values with spin–orbit coupling are our DFT code's without it, plus the changes that VASP finds in r²SCAN, since our DFT code can't add it with our PAW files that hold 4f electrons in the core."], "caution": "Some of these results are doubtful; see the notes after them.", "values": {"sites": {"Cs": {"Vzz_1e21_V_per_m2": 1.79, "asymmetry": 0.37, "Vzz_axis": "along a", "isotope": "133Cs", "quadrupole_coupling_size_MHz": 0.148, "highest_NQR_line_MHz": 0.031}, "Pr": {"Vzz_1e21_V_per_m2": null}, "Cd": {"Vzz_1e21_V_per_m2": -5.4, "asymmetry": 0.35}, "Te1": {"Vzz_1e21_V_per_m2": -15.3, "asymmetry": 1.0}, "Te2": {"Vzz_1e21_V_per_m2": 26.1, "asymmetry": 0.02}}}, "structure": {"cell": {"a": 4.607, "b": 16.694, "c": 12.082}, "sites": [["Cs", "4c", 0, 0.2529, 0.25], ["Pr", "4a", 0, 0, 0], ["Cd", "4c", 0, 0.5398, 0.25], ["Te", "4c", 0, 0.9348, 0.25], ["Te", "8f", 0, 0.3713, 0.553]], "relaxed_in": "r²SCAN+rVV10", "starting_structure": "a measured one from the Crystallography Open Database"}, "ground_state": {"method": "r²SCAN+rVV10", "program": "our DFT code", "energy_above_hull_meV_per_atom": 0, "magnetic_order_without_4f_moments": "none"}, "notes_on_the_results": {"notes": ["In 10²¹ V/m², Vzz comes out as +4.85 (asymmetry 0.10) at Pr. That isn't given as a value, since the 4f electrons are frozen as a round shell, which leaves out their own gradient.", "Where the asymmetry is near 1, Vzz's sign and axis say little.", "The remaining notes are on the crystal's structure and ground state.", "The ground state's band edges weren't searched for again with spin–orbit coupling, so its gap with that may be too wide."]}, "run_times": {"this_property": ["Our DFT code, r²SCAN+rVV10 single point with electric field gradients (12 atoms, 96 k-points): 44 s on 4 vCPUs (AMD EPYC)."]}}